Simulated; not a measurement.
{"formula": "Ca6Ir2Au", "space_group": "Immm", "property": "magnetic ground state among collinear orders", "method": {"name": "r²SCAN", "program": "dft", "known_error": "On metals with no moment on V to Ni or in an f shell in our tests, it told rightly whether a magnet has a net moment or is an antiferromagnet in 4 of 7, gave moments to 7 of 18 that have no magnetic order, and made weak magnets' moments several times too large. Its competing phases and elements may have used any of our builds. Put on one zero, their energies agreed within 0.13 meV per atom in nine of ten, but about one magnetic run in fifty ended in another state."}, "notes": ["The moments are spins alone, and a site's is that within a sphere whose radius is about 0.4 of its atom's shortest bond.", "A label such as Ir2 counts that element's sites, in the structure's order.", "The values with spin–orbit coupling rest on a further run, with no atom moved and the spins started along c. All the others leave it out.", "The polarisation is averaged over about 0.1 eV."], "caution": "Some of these results are doubtful; see the notes after them.", "structure": {"cell": {"a": 9.476, "b": 9.618, "c": 10.692}, "sites": [["Ca", "8l", 0, 0.1731, 0.158], ["Ca", "8m", 0.3022, 0, 0.2494], ["Ca", "8n", 0.3219, 0.282, 0], ["Ir", "4e", 0.198, 0, 0], ["Ir", "4i", 0, 0, 0.3802], ["Au", "2b", 0, 0.5, 0.5], ["Au", "2d", 0.5, 0, 0.5]], "relaxed_in": "r²SCAN", "starting_structure": "a calculated one from the Alexandria database"}, "values": {"magnetic_order": "ferromagnetic", "kind_of_order_is_decided_in_this_method": true, "net_moment_μB_per_formula_unit": 0.3, "magnetisation_T": 0.015, "site_moments_μB": {"Ir2": 0.11}, "spin_polarisation_at_fermi_level_percent": 15, "with_spin_orbit": {"net_spin_moment_μB_per_formula_unit": 0.19}, "without_it_on_the_same_k_points": {"net_spin_moment_μB_per_formula_unit": 0.23}, "list_of_orders": [{"order": "parallel spins", "energy_meV_per_magnetic_atom": 0}, {"order": "no moments", "energy_meV_per_magnetic_atom": 2.5}]}, "ground_state": {"method": "r²SCAN", "program": "dft", "energy_above_hull_meV_per_atom": 48}, "notes_on_the_results": {"notes": ["By their coarse meshes of k-points, the list's energies can be several meV off.", "DFT often gives a metal weak moments that the real one lacks, so this one's may not be real.", "This is the lowest state found from six collinear starts. The list's distances and energies, per magnetic atom, are from rougher runs with fewer k-points, on the structure relaxed from parallel spins. With the full k-points, and relaxed only where that promised a gain, the best other state lies 8.1 meV per magnetic atom higher. The atoms that count as magnetic here are half of the Ir."]}}